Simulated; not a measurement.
{"film": "amorphous In–Ga–Zn oxide (In:Ga:Zn = 2:2:1)", "defect": "one F in place of an O", "series": "F atoms in place of O in amorphous In–Ga–Zn oxide (In:Ga:Zn = 2:2:1), from site to site", "method": "Plane-wave PAW DFT in our DFT code, at the one k-point (¼, ¼, ¼) and at the film's own fixed lattice. r²SCAN found the structures, with the middle of a smooth cutoff at 330 eV in the searches and then at 540 eV. HSE06, DD-PBE0 and HISS are single points at those structures, at 510 eV. DD-PBE0 has 1/ε∞ = 0.278 of exact exchange, by the film's calculated ε∞, and HISS is a double range-separated hybrid. An even number of electrons was relaxed without spin, and then tested for a lower magnetic state in r²SCAN, but not in the hybrids. \"HSE06, relaxed\" is no single point, but has each structure converged again in HSE06. At each charge DFT relaxed starting structures about the site. Where a first round of those gave a form of the wanted sort, with an even number of electrons, a learned potential proposed more. The lowest form of that sort was taken, which needn't be the lowest in the cell. Where hops were searched, it then settled, step by step, into any lower minimum that it reaches with its charge kept, either over less than 0.2 eV or, if that minimum is no hop away, by a way no higher than its lowest hop. The film wasn't annealed about it. At +1 it's the ion F⁻ at the chosen O's site, or within 2.5 Å of it. At −1, r²SCAN searched for a form that traps two further electrons on metals, of which one lies within 4.2 Å of that site or of the ion. Where there is none, or the level (+1/−1) lies over the conduction edge, it's a shallow donor as far as this search shows, and any such trap is at most metastable. Its starts had the ion at or beside its site, so that form and level are for an ion that has had no time to diffuse away. Parting into a neutral vacancy and a distant ion is often lower, and is estimated apart, where both were calculated. That adds the vacancy's formation energy to that of the added ion that is its cell's lowest in r²SCAN, with no interaction or barrier. Charge 0 wasn't searched, since all three traps of one electron that we tested gave it to the band in a larger cell. A formation energy has the Fermi level at the same method's conduction edge, counts F from ½F₂ and O from ½O₂ at rest, and has Kumagai and Oba's correction for a charge's images. A level (q/q′) is the Fermi level at which those charges' lowest forms tie. Unless they say otherwise, levels are counted from the same method's conduction edge in the perfect cell, with its atoms at rest, so a positive one is in the band. The valence edge is that cell's highest filled level, and a level under it means that the holes would rather be in the band. Two charges' forms may lie at different places, and what is calculated from both then includes the energy of that move. The edges are from a 2×2×2 mesh through Γ. Electrons that spread over more than a quarter of the atoms are the band's, and give no value. Atoms' charges and spins, lengths and harmonic wavenumbers are r²SCAN's, the last with all but the defect's own atoms held. A free energy adds the ideal gases, those atoms' modes and an O₂'s spin states, less the chosen O's three modes for each O of the film that those atoms include or replace, and no other change in the film's vibrations or edges. To see whether the glass itself had relaxed, each of r²SCAN's forms was undone and relaxed, which can miss a gain. A form one hop away wasn't, and may include one. It's the end of a hop that was recorded, and others may end lower. In, Ga and Zn count as bonded to O, F or N within 2.65, 2.35 and 2.5 Å, and to Cl within 0.35 more. Two anions are bonded within 2.1 Å, or 2.3 with Cl. A metal's count of O leaves out an added O₂. Its bond to O is broken or made if it passes that length by 0.15 Å on both sides. Coordinates are in Å from the middle of the defect's anions, or from the O that has most of a lone hole, as are a form's distances to the chosen site and to other forms. The film's change leaves out any atom that is added or taken out, with its bonds.", "film's_making": "The film is modelled by 8 cubic, periodic and stoichiometric cells of 168 atoms, with no surface and no hydrogen of their own. A learned potential cooled each from a melt, at 10 K/ps from 1,900 to 700 K, at no pressure. r²SCAN relaxed the cells to zero pressure, though a cube keeps a shear stress of about 1 GPa, and aged them: it put a vacancy (neutral, and +2) or a proton at each O, or a hydride beside each metal atom, relaxed, undid that and relaxed again, and kept any form that was over 0.04 eV lower with no O–O or metal–metal bond. A wider search can still find lower ones. A sputtered or ALD film isn't made so, and its structure may differ.", "known_errors": "At 30 sites of ten such defects in three compositions, r²SCAN's search was repeated with up to twice the starts and other random shakes. Of their 55 forms, 51 kept their energy within 0.05 eV. The other four differed by 0.3 to 0.5 eV (20 to 35% of r²SCAN's mean gap), two each way, so a search can miss a lower form. The two that fell were among the five traps beside F or Cl, so the level (+1/−1) may well be too high, there by 0.15 eV. In cells four times as large, relaxed again in r²SCAN at the lower cutoff and with no new search, 55 formation energies moved by 0.13 eV, and 39 levels by 0.12 (root mean squares; both about 9% of that gap). Those of charged added O, of two holes and of two trapped electrons moved by up to 0.5. At the same structures, 16 r²SCAN levels differed in VASP by 0.04 eV, and 47 formation energies by 0.08 (root mean squares; 3 and 6% of that gap). From each method's conduction edge, 27 two-electron levels of added O, and of N, F or Cl in an O's place, lay on average 0.60 eV higher in r²SCAN than in the RPA with G₀W₀'s edge, and 0.42 higher in HSE06 (20 and 14% of G₀W₀'s gap). DD-PBE0's and HISS's differed from the RPA's by 2 and 4% of it (root mean squares).", "lab_check": "No energy or level of this defect in an amorphous film was compared with a measurement, so those and their trends with composition are unchecked. In crystals, the enthalpies of making ZnF₂ and GaF₃ from their metals' oxides and F₂, with O₂ given off, were compared with measured ones, at 298 K and with r²SCAN's harmonic modes. HSE06's were 2.5% off (0.05 eV for each F; a root mean square), within our bar of 0.2 eV, r²SCAN's and DD-PBE0's 3%, and HISS's 6%. In crystalline In₂O₃ and ZnO, r²SCAN's search found no form that traps further electrons. That agrees with measured films of In₂O₃ and (Mg,Zn)O, in which F is a shallow donor, though most of their F gives no carrier. HSE06's gap of amorphous InGaZnO₄ is 21% under measured ones, and DD-PBE0's and HISS's are 8 to 9% over.", "cell": {"atoms": "In28 Ga28 Zn14 O98", "side_Å": 13.03, "film's_density_g/cm³": 5.88}, "site": "cell 6, site 159 (In3), an O that was chosen at random, apart from its cell's others, though its defect then led to a lower form of the cell", "that_O_in_the_perfect_film": {"its_metals_(and_how_many_O_each_has)": "In at 2.05 Å (5 O), In at 2.13 Å (6 O), In at 2.16 Å (6 O)", "Bader_charge_e": -1.27, "electron's_potential_energy_over_the_mean_at_O_eV": 0.24, "atoms_within_3.5_Å_of_it_xyz": "O 0.00 0.00 0.00; In 0.88 1.85 0.20; In -0.27 -0.99 1.86; In -0.70 -0.17 -2.03; O -0.12 2.12 -1.72; O 2.00 -0.90 2.07; O -2.59 -1.04 -1.28; O 0.12 -2.90 1.15; O -1.00 0.88 2.86; O -1.09 2.95 0.52; O -0.09 -2.24 -2.32; O -2.37 -1.70 1.50; Ga -3.40 -0.66 0.37"}, "cell's_gap_eV": {"r²SCAN": 1.48, "HSE06": 2.59, "DD-PBE0": 3.56, "HISS": 3.49, "HSE06, relaxed": 2.66}, "calculated_static_permittivity_in_the_correction": 12.5, "charges": [{"charge": "+1", "starting_structures": "23", "it_is": "a fluoride ion", "its_anions": [{"atom": "F", "its_metals_(and_how_many_O_each_has)": "In at 2.16 Å (4 O), In at 2.26 Å (5 O), In at 2.40 Å (5 O)", "Bader_charge_e": -0.79}], "from_the_chosen_site_Å": 0.14, "film's_change": {"furthest_move": "In by 0.20 Å"}, "atoms_within_3.5_Å_xyz": "F 0.00 0.00 0.00; In 0.80 2.00 0.14; In -0.41 -1.08 1.95; In -0.86 -0.18 -2.23; O -0.25 1.98 -1.75; O 1.84 -0.95 2.04; O -1.03 0.85 2.71; O -2.64 -0.94 -1.29; O -0.01 -2.91 1.09; O -1.18 2.94 0.46; O -0.21 -2.22 -2.35; O -2.47 -1.70 1.44; O 2.44 -2.29 -0.88", "its_own_atoms'_wavenumbers_cm⁻¹": [362, 261, 162], "formation_energy_eV": {"r²SCAN": -1.06, "HSE06": -0.86, "DD-PBE0": -0.46, "HISS": -0.56, "HSE06, relaxed": -0.82}, "of_which_the_images'_correction_in_r²SCAN_eV": 0.12, "to_add_for_a_free_energy_eV": {"against": "1 bar of F₂ and 0.2 bar of O₂", "100 °C": -0.06, "250 °C": -0.09}}, {"charge": "−1", "starting_structures": "39, of which 12 shared their charge with a band, or had no bond to hold it", "it_is": "a fluoride ion, with two electrons trapped near it", "its_anions": [{"atom": "F", "its_metals_(and_how_many_O_each_has)": "In at 2.25 Å (5 O), In at 2.30 Å (5 O), In at 2.52 Å (3 O)", "Bader_charge_e": -0.82}], "trapped_electrons": {"of_the_highest_filled_level": "In with 3 O has 28% (and gains 0.78 e), In with 5 O has 10% (and gains 0.29 e)", "closest_of_those_metals": "In–In at 2.96 Å, against 3.70 in the perfect film"}, "from_the_chosen_site_Å": 0.17, "film's_change": {"furthest_move": "O by 1.48 Å", "move_over_0.5_Å": "3 O and 1 In", "bonds_broken": "2 In–O and 1 Ga–O", "bonds_made": "2 In–O and 1 Ga–O"}, "atoms_within_3.5_Å_xyz": "F 0.00 0.00 0.00; In -0.11 -1.04 1.99; In -0.83 -0.23 -2.13; In 1.30 2.16 -0.06; O -0.91 2.85 0.46; O -0.77 0.81 2.85; O -2.61 -1.15 -1.30; O 2.10 -0.90 2.18; O -0.04 -2.26 -2.21; O -2.20 -1.72 1.51; O 0.27 -2.92 1.25; O -1.23 1.86 -2.38; Ga -1.88 1.93 1.84; Ga -3.32 -0.74 0.38", "its_own_atoms'_wavenumbers_cm⁻¹": [283, 187, 155], "trapped_electrons'_Kohn–Sham_level_from_the_conduction_edge_eV": {"r²SCAN": -0.68, "HSE06": -1.32, "DD-PBE0": -2.19, "HISS": -1.86, "HSE06, relaxed": -1.39}, "formation_energy_eV": {"r²SCAN": -0.19, "HSE06": -0.35, "DD-PBE0": -0.75, "HISS": -0.63, "HSE06, relaxed": -0.39}, "of_which_the_images'_correction_in_r²SCAN_eV": 0.05, "to_add_for_a_free_energy_eV": {"against": "1 bar of F₂ and 0.2 bar of O₂", "100 °C": -0.08}}], "between_the_charges'_forms_in_r²SCAN_Å": {"+1 and −1": 0.3}, "levels_from_the_conduction_edge_eV": {"(+1/−1)": {"r²SCAN": 0.43, "HSE06": 0.25, "DD-PBE0": -0.14, "HISS": -0.04, "HSE06, relaxed": 0.21}}, "stablest_of_these_charges_at_the_conduction_edge,_before_any_hop": {"r²SCAN": "+1", "HSE06": "+1", "DD-PBE0": "−1", "HISS": "−1", "HSE06, relaxed": "+1"}, "those_methods_agree_on_it": false, "notes": ["Adding this defect and undoing it lowered the cell by 0.31 eV in r²SCAN, so the search began again from the lower cell, in which the chosen O may have moved, and all values are counted from that.", "At charge −1, a lower form was kept from the search before that. Its film's change may include the difference between the two cells.", "At charge −1, the film doesn't go back once the defect is undone, but in r²SCAN stays 0.20 eV over where it began.", "In r²SCAN, HSE06 and relaxed HSE06 it's a shallow donor here, unless the ion can leave its site behind, and this form at −1 is at most metastable."], "note_on_the_runs": "A run of rough relaxations has up to four, with the time of all and the steps of the longest.", "run_times": ["rough r²SCAN relaxations of a search, in our DFT code, 67 runs (168 atoms): 78 to 3,443 s each on 4 vCPUs (AMD EPYC, Intel Xeon).", "relaxations with a learned potential, and not DFT, 2 runs (168 atoms): 5 to 7 s each on one shared H100.", "r²SCAN relaxation and single point, in our DFT code, 5 runs (168 atoms): 161 to 297 s each on 8 vCPUs (AMD EPYC).", "single points in HSE06, DD-PBE0, HISS, with the search for lower states, in our DFT code, 3 runs (168 atoms): 42 to 59 s each on one H100.", "HSE06 relaxation and single point, in our DFT code, 3 runs (168 atoms): 22 to 32 s each on one H100.", "r²SCAN force constants by finite differences, in our DFT code, 3 runs (168 atoms): 158 to 224 s each on 8 vCPUs (AMD EPYC, Intel Xeon).", "the molecule F₂ in each method, with its modes, in our DFT code (2 atoms): 147 s on 8 vCPUs (AMD EPYC).", "the molecule O₂ in each method, in our DFT code (2 atoms): 53 s on one H100.", "rough r²SCAN relaxations of a search, in our DFT code (168 atoms): 37 s on 8 vCPUs (AMD EPYC).", "single points in r²SCAN, HSE06, DD-PBE0, HISS, with the search for lower states, in our DFT code (168 atoms): 137 s on one H100.", "single points in HSE06, with the search for lower states, in our DFT code (168 atoms): 48 s on one H100."]}